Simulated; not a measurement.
{"formula": "Mn5(PO4)2(P2O7)2", "space_group": "P2_1/c", "property": "relaxed structure and formation energy", "method": {"name": "r²SCAN+U (U = 1.7 eV on Mn)", "program": "dft", "known_error": "On oxides and halides with a U in our tests, it missed measured formation enthalpies by 0.03 eV per atom and volumes by 1% on average. Its competing phases and elements may have used any of our builds. Put on one zero, their energies agreed within 0.13 meV per atom in nine of ten, but about one magnetic run in fifty ended in another state."}, "notes": ["The hull is built from a list of measured and predicted phases of these elements, in the same method. Most of those were relaxed by a learned potential and then loosely by DFT, which in a few left the potential's cell as it was.", "The energies of the metals with a U, and of O₂, F₂ and Cl₂, each have a shift that is fitted to measured formation enthalpies.", "A label such as Mn1 counts that element's sites, in the structure's order.", "The formation energy is relative to Mn's fitted energy, black P (measured enthalpies usually start from red P or else from white P, which lies higher) and O₂'s fitted energy.", "Our list of phases has no other structure of this formula, so none was compared.", "The relaxed crystal is itself among the listed phases, one from the Materials Project.", "r²SCAN+U can choose the wrong magnetic order, or give one to a crystal that really has none."], "caution": "Some of these results are doubtful; see the notes after them.", "structure": {"cell": {"a": 12.286, "b": 7.04, "c": 10.539, "beta": 106.7}, "sites": [["Mn", "2a", 0, 0, 0], ["Mn", "4e", 0.1383, 0.204, 0.3034], ["Mn", "4e", 0.3292, 0.5054, 0.3006], ["P", "4e", 0.0924, 0.7553, 0.7784], ["P", "4e", 0.2575, 0.1369, 0.0854], ["P", "4e", 0.4169, 0.6688, 0.603], ["O", "4e", -0.0023, 0.181, 0.1476], ["O", "4e", -0.0029, 0.2235, 0.8606], ["O", "4e", 0.1546, 0.5791, 0.8367], ["O", "4e", 0.1705, 0.577, 0.2753], ["O", "4e", 0.1609, 0.5065, 0.5611], ["O", "4e", 0.2438, 0.2181, 0.6884], ["O", "4e", 0.2663, 0.2273, 0.9583], ["O", "4e", 0.3654, 0.6676, 0.1552], ["O", "4e", 0.3705, 0.0268, 0.1508], ["O", "4e", 0.3851, 0.663, 0.4522], ["O", "4e", 0.4555, 0.1541, 0.8321]], "relaxed_in": "r²SCAN+U (U = 1.7 eV on Mn)", "before_relaxation": {"source": "a calculated one from the Materials Project", "space_group": "P2_1/c", "cell": {"a": 12.726, "b": 6.782, "c": 10.717, "beta": 105.63}, "sites": [["Mn", "2a", 0, 0, 0], ["Mn", "4e", 0.1378, 0.2474, 0.2905], ["Mn", "4e", 0.3393, 0.5027, 0.2939], ["P", "4e", 0.0848, 0.7369, 0.7702], ["P", "4e", 0.253, 0.1156, 0.0716], ["P", "4e", 0.4151, 0.7005, 0.5831], ["O", "4e", 0.0036, 0.2205, 0.1506], ["O", "4e", 0.0054, 0.205, 0.8667], ["O", "4e", 0.1488, 0.5523, 0.8187], ["O", "4e", 0.1548, 0.5816, 0.2664], ["O", "4e", 0.1566, 0.5285, 0.5502], ["O", "4e", 0.2441, 0.2271, 0.6723], ["O", "4e", 0.2613, 0.2036, 0.9412], ["O", "4e", 0.3624, 0.6278, 0.1324], ["O", "4e", 0.3626, 0.0012, 0.131], ["O", "4e", 0.3835, 0.6973, 0.4347], ["O", "4e", 0.4639, 0.1833, 0.8519]]}}, "values": {"formation_energy_eV_per_atom": -2.321, "energy_above_hull_meV_per_atom": 43, "band_gap_eV": 0.0, "states_at_fermi_level_per_eV_per_atom": 0.11, "unenhanced_sommerfeld_coefficient_mJ_per_K2_per_mol_of_atoms": 0.26, "density_g_per_cm3": 3.09, "volume_Å3_per_atom": 13.23, "magnetic_order": "ferromagnetic", "kind_of_order_is_decided_in_this_method": false, "net_moment_μB_per_formula_unit": 21.0, "dimensions_of_bonding": 3, "is_polar": false, "nearest_neighbours_Å": {"P–O": 1.49, "Mn–O": 1.87}, "neighbours": {"Mn1": "6 O (2 at 1.90, 2 at 2.02 and 2 at 2.15 Å) [MnO₆ octahedron, uneven bonds, angles 86 to 94°]", "Mn2": "6 O (5 at 1.97 to 2.09 and 1 at 2.69 Å) [1 more O at 3.03 Å]", "Mn3": "6 O (5 at 1.87 to 2.06 and 1 at 2.60 Å) [MnO₆ octahedron, uneven bonds, angles 72 to 101°]", "P1, P2 and P3": "4 O at 1.49 to 1.63 Å", "O1, O2 and O6": "1 P at 1.53 to 1.59 Å and 2 Mn at 2.02 to 2.15 Å", "O3, O5, O8, O10 and O11": "1 P at 1.49 to 1.52 Å and 1 Mn at 1.87 to 2.06 Å (P–O–Mn 137 to 155°)", "O4 and O7": "1 P at 1.51 to 1.53 Å and 2 Mn (1 at 1.96 to 1.97 and 1 at 2.60 to 2.69 Å)", "O9": "2 P at 1.57 and 1.63 Å (129° apart)"}, "shortest_distances_of_other_pairs_Å": {"Mn–P": 2.73, "Mn–Mn": 3.17}, "lowest_mixture_of_other_formulas": [{"formula": "MnPO4", "space_group": "P2_1/c", "share_of_atoms": 0.727, "formation_energy_eV_per_atom": -2.34, "structure_is_by_analogy": true}, {"formula": "MnP2O6", "space_group": "C2/c", "share_of_atoms": 0.273, "formation_energy_eV_per_atom": -2.427}], "energy_above_that_mixture_meV_per_atom": 43}, "notes_on_the_results": {"notes": ["DFT reaches this structure both by itself and after a learned potential has taken the relaxation's first steps. No distortion of lower symmetry was looked for, except any that an order of spins or orbitals brings, so the crystal may be unstable against one.", "The states at the Fermi level are averaged over about 0.1 eV. Its bands overlap so little that this average may be what gives it most of them, so they and the Sommerfeld coefficient are only rough.", "Another state ties with parallel spins, which are shown by convention.", "Through its 6 O, Mn1 shares corners with 4 Mn (Mn–O–Mn 119 to 122°) and 6 P. Through its 6 O, Mn2 shares a face with 1 Mn, an edge with 1 P, and corners with 2 Mn (Mn–O–Mn 119 to 122°) and 4 P. Through its 6 O, Mn3 shares a face with 1 Mn, and corners with 6 P. Through its 4 O, P1 shares an edge with 1 Mn, and corners with 5 Mn. Through its 4 O, P2 shares corners with 5 Mn and 1 P (P–O–P 129°). Through its 4 O, P3 shares corners with 3 Mn and 1 P (P–O–P 129°).", "The magnetic order is undecided, since the lowest states are too close to rank with confidence.", "Occupations of the d shells' natural orbitals, out of 1 for each spin, with U = 1.7 eV on Mn: Mn1, majority 1.00, 0.99 × 2, 0.95, 0.53 and minority 0.20, 0.13, 0.07, 0.05 × 2; Mn2, majority 1.00 × 3, 0.99, 0.72 and minority 0.15, 0.09, 0.05 × 2, 0.03; Mn3, majority 0.99 × 3, 0.98, 0.43 and minority 0.21, 0.11, 0.08, 0.07, 0.06.", "The electrons with a U may settle in several states, and this is the lowest that a search found in this cell.", "Any gap is under 0.05 eV, as the valence and conduction bands touch or nearly do. They are at most 0.01 eV apart.", "The crystal comes out as a metal with its U, which suits insulators: a U favours moments, and an order of charges or orbitals that would open a gap can be missed."]}, "run_times": {"relaxation_and_ground_state": ["The learned potential PET-OMat, first guess at the structure, which DFT may not use (66 atoms): 24 s on 4 vCPUs (Intel Xeon).", "r²SCAN+U single point, 85 runs (spin-polarised): from 9 s (66 atoms, 9 k-points, light settings) to 2.7 min (132 atoms, 60 k-points) on 16 vCPUs, summing to 79 min.", "r²SCAN+U search for the lowest filling of the orbitals, 3 runs (66 atoms, 4 k-points, spin-polarised, light settings): 45 to 71 s each on 16 vCPUs (AMD EPYC), summing to 2.9 min.", "r²SCAN+U relaxation, 3 runs (66 atoms, spin-polarised): from 1.9 min (24 k-points, 11 steps) to 5.4 min (50 k-points, 16 steps) on 16 vCPUs (AMD EPYC), summing to 10 min.", "r²SCAN+U single point with band energies, 4 runs (66 atoms, 120 k-points, spin-polarised): from 1.9 min (bands at 27 k-points) to 3.6 min (bands at 98 k-points) on 16 vCPUs (AMD EPYC), summing to 9.6 min.", "Together these used 27 vCPU-hours."]}}